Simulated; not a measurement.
{"formula": "Pd2Zn13", "space_group": "C2/m", "property": "relaxed structure and formation energy", "method": {"name": "r²SCAN", "program": "dft", "known_error": "On alloys and other crystals with few anions or none in our tests, it missed measured formation enthalpies by 0.05 eV per atom and volumes by 1.5% on average. Its competing phases and elements may have used any of our builds. Put on one zero, their energies agreed within 0.13 meV per atom in nine of ten, but about one magnetic run in fifty ended in another state."}, "notes": ["A learned potential took the relaxation's first steps, and DFT finished it. No distortion of lower symmetry was looked for, except any that an order of spins or orbitals brings, so the crystal may be unstable against one.", "The hull is built from a list of measured and predicted phases of these elements, in the same method. Most of those were relaxed by a learned potential and then loosely by DFT, which in a few left the potential's cell as it was.", "In our tests the cohesive energies of 22 transition metals missed by 0.4 eV per atom on average, and a compound carries its elements' errors in proportion.", "The states at the Fermi level are averaged over about 0.1 eV.", "A label such as Zn1 counts that element's sites, in the structure's order.", "The formation energy is relative to fcc Pd (ferromagnetic in r²SCAN, unlike the real metal; the moments lower that metal by about 10 meV per Pd atom) and hcp Zn.", "Our list of phases has no other structure of this formula, so none was compared."], "values": {"formation_energy_eV_per_atom": -0.159, "energy_above_hull_meV_per_atom": 67, "cohesive_energy_eV_per_atom": 1.98, "band_gap_eV": 0.0, "states_at_fermi_level_per_eV_per_atom": 0.21, "unenhanced_sommerfeld_coefficient_mJ_per_K2_per_mol_of_atoms": 0.49, "density_g_per_cm3": 8.23, "volume_Å3_per_atom": 14.3, "magnetic_order": "none", "dimensions_of_bonding": 3, "is_polar": false, "nearest_neighbours_Å": {"Zn–Zn": 2.54, "Pd–Zn": 2.63}, "neighbours": {"Pd": "12 Zn at 2.63 to 2.90 Å", "Zn1": "10 Zn (4 at 2.54, 2 at 2.63 and 4 at 3.25 Å) and 2 Pd at 2.90 Å", "Zn2": "8 Zn at 2.55 to 2.76 Å and 2 Pd at 2.63 and 2.86 Å", "Zn3": "11 Zn at 2.59 to 2.78 Å and 1 Pd at 2.70 Å", "Zn4": "7 Zn at 2.56 to 2.70 Å and 3 Pd (2 at 2.66 and 1 at 2.75 Å)", "Zn5": "12 Zn (9 at 2.54 to 2.78 and 3 at 3.25 to 3.31 Å) and 1 Pd at 2.83 Å"}, "shortest_distances_of_other_pairs_Å": {"Pd–Pd": 3.27}, "lowest_mixture_of_other_formulas": [{"formula": "Pd2Zn11", "space_group": "I-43m", "share_of_atoms": 0.867, "formation_energy_eV_per_atom": -0.261, "structure_is_by_analogy": true}, {"formula": "Zn", "share_of_atoms": 0.133}], "energy_above_that_mixture_meV_per_atom": 67}, "structure": {"cell": {"a": 6.602, "b": 8.094, "c": 8.67, "beta": 112.22}, "sites": [["Pd", "4i", 0.2533, 0, 0.3562], ["Zn", "2a", 0, 0, 0], ["Zn", "4i", 0.1461, 0, 0.6469], ["Zn", "4i", 0.4301, 0, 0.122], ["Zn", "8j", 0.0705, 0.2865, 0.3802], ["Zn", "8j", 0.1995, 0.2639, 0.1299]], "relaxed_in": "r²SCAN", "before_relaxation": {"source": "a calculated one from the Alexandria database", "space_group": "C2/m", "cell": {"a": 6.675, "b": 8.296, "c": 8.747, "beta": 111.88}, "sites": [["Pd", "4i", 0.259, 0, 0.3604], ["Zn", "2a", 0, 0, 0], ["Zn", "4i", 0.1432, 0, 0.6507], ["Zn", "4i", 0.4301, 0, 0.1213], ["Zn", "8j", 0.0713, 0.2857, 0.3791], ["Zn", "8j", 0.1988, 0.2637, 0.129]]}}, "notes_on_the_results": {"notes": ["The relaxed crystal is itself among the listed phases, one from Alexandria.", "No lower state came from starting with parallel or opposed spins."]}, "run_times": {"relaxation_and_ground_state": ["The learned potential PET-MAD, first guess at the structure, which DFT may not use (15 atoms): 9 s on 4 vCPUs (Intel Xeon).", "r²SCAN single point, 2 runs (15 atoms): 25 s (144 k-points, light settings) and 27 s (45 k-points, spin-polarised) on 4 vCPUs (Intel Xeon).", "r²SCAN single point, 12 runs: from 9 s (15 atoms, 196 k-points, light settings) to 53 s (30 atoms, 96 k-points, spin-polarised, light settings) on 16 vCPUs (Intel Xeon), summing to 4.3 min.", "r²SCAN relaxation, 2 runs (15 atoms, 5 steps): 18 s (192 k-points) and 36 s (420 k-points) on 16 vCPUs (Intel Xeon).", "r²SCAN single point with band energies (15 atoms, 243 k-points, bands at 320 k-points): 26 s on 16 vCPUs (Intel Xeon).", "Together these used 95 vCPU-minutes."]}}